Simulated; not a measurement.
{"formula": "Ag2Ti4O9", "space_group": "C2/m", "property": "Seebeck coefficient against doping and temperature", "of": {"carriers": "electrons"}, "method": {"name": "Boltzmann equation at a constant relaxation time, on r²SCAN's bands with spin–orbit coupling", "program": "The DFT code and BoltzTraP2 26.3.1", "known_error": "In our only tests with gaps over 1 eV in r²SCAN, on three oxides and TiCoSb, whose gaps reach 2.2 eV, it fell short of all 14 measured coefficients, typically by a third. Our checks add no k-points between the lines that a note describes, so a value can occasionally be off by several times what they show, above all where many bands cross near an edge, as in a supercell."}, "notes": ["Each mass is that of one parabolic band with as many electrons and the same conductivity or Seebeck coefficient.", "While one sign of carrier conducts, the coefficient depends on how the relaxation time changes with energy, and not on its length. The second set of values has scattering in proportion to the density of states, which in doped crystals missed measurements by more, nearly always falling short, and sometimes had the wrong sign.", "The highest power factor is sought among the dopings of 10¹⁷ to 10²¹ per cm³ that give the coefficient the carriers' own sign, and leave the Fermi level within 0.5 eV of the gap.", "Doping only moves the Fermi level in the static crystal's bands, which is crude at 10²¹ per cm³. Phonon drag and polarons are left out, and whether the crystal can be so doped or so heated isn't calculated.", "The remaining notes are on the crystal's structure and ground state.", "r²SCAN puts Cu's and Ag's filled d levels too high, so such a compound's gap is typically 0.8 to 1.5 eV too narrow, and can close."], "caution": "Some of these results are doubtful; see the notes after them.", "values": {"net_doping_per_cm3": [1e+18, 1e+19, 1e+20, 1e+21], "seebeck_coefficient_microvolt_per_K": {"300 K": [-662, -464, -263, -45], "600 K": [-695, -496, -296, -89], "900 K": [-730, -532, -334, -138]}, "seebeck_coefficient_with_scattering_by_density_of_states_microvolt_per_K": {"300 K": [-701, -502, -301, -64], "600 K": [-713, -515, -314, -88], "900 K": [-727, -529, -329, -119]}, "seebeck_coefficient_by_axis_microvolt_per_K": {"best conducting": {"300 K": [-664, -465, -265, -45], "600 K": [-694, -496, -296, -86], "900 K": [-726, -527, -329, -130]}, "second": {"300 K": [-594, -395, -193, -8], "600 K": [-693, -495, -302, -216], "900 K": [-846, -648, -456, -305]}, "third": {"300 K": [-594, -396, -201, -498], "600 K": [-1016, -818, -622, -390], "900 K": [-977, -779, -578, -358]}}, "conductivity_over_relaxation_time_1e18_per_ohm_m_s": {"300 K": [0.0075, 0.075, 0.74, 7.0], "600 K": [0.0065, 0.065, 0.65, 5.3], "900 K": [0.0048, 0.048, 0.47, 3.8]}, "conductivity_over_relaxation_time_by_axis_1e18_per_ohm_m_s": {"best conducting": {"300 K": [0.022, 0.22, 2.2, 21], "600 K": [0.019, 0.19, 1.9, 16], "900 K": [0.014, 0.14, 1.4, 11]}, "second": {"300 K": [0.00057, 0.0057, 0.051, 0.16], "600 K": [0.00034, 0.0033, 0.032, 0.23], "900 K": [0.00032, 0.0032, 0.032, 0.32]}, "third": {"300 K": [1.2e-05, 0.00012, 0.001, 0.0064], "600 K": [3.8e-05, 0.00038, 0.004, 0.08], "900 K": [0.00011, 0.0011, 0.011, 0.14]}}, "undoped_seebeck_coefficient_microvolt_per_K": {"900 K": 136}, "undoped_seebeck_coefficient_with_scattering_by_density_of_states_microvolt_per_K": {"900 K": -283}, "undoped_seebeck_coefficient_by_axis_microvolt_per_K": {"best conducting": {"900 K": 115}, "second": {"900 K": 655}, "third": {"900 K": -1392}}, "undoped_conductivity_over_relaxation_time_1e18_per_ohm_m_s": {"900 K": 4.9e-05}, "undoped_conductivity_over_relaxation_time_by_axis_1e18_per_ohm_m_s": {"best conducting": {"900 K": 0.00014}, "second": {"900 K": 7.1e-06}, "third": {"900 K": 5.2e-07}}, "undoped_carriers_of_each_sign_per_cm3": {"900 K": 4700000000000000.0}, "fermi_level_above_the_conduction_band_bottom_eV": {"300 K": [-0.15, -0.09, -0.03, 0.09], "600 K": [-0.33, -0.22, -0.09, 0.07], "900 K": [-0.54, -0.36, -0.18, 0.02]}, "conductivity_mass_in_electron_masses": {"300 K": [3.8, 3.8, 3.8, 4.0], "600 K": [4.3, 4.3, 4.4, 5.3], "900 K": [5.9, 5.9, 6.0, 7.5]}, "seebeck_mass_in_electron_masses": {"300 K": [3.7, 3.7, 3.5, 1.5], "600 K": [2.4, 2.4, 2.3, 1.6], "900 K": [2.1, 2.1, 2.1, 1.8]}, "highest_power_factor_over_relaxation_time_1e10_W_per_m_K2_s": {"300 K": 6.0, "600 K": 7.4, "900 K": 8.1}, "doping_at_that_power_factor_per_cm3": {"300 K": 2e+20, "600 K": 3e+20, "900 K": 5e+20}, "seebeck_coefficient_at_that_power_factor_microvolt_per_K": {"300 K": -184, "600 K": -190, "900 K": -195}, "gap_of_these_bands_eV": 1.94}, "structure": {"cell": {"a": 17.558, "b": 3.721, "c": 12.132, "beta": 110.05}, "sites": [["Ag", "4i", 0.0187, 0, 0.38], ["Ag", "4i", 0.0599, 0, 0.1582], ["Ti", "4i", 0.2564, 0, 0.8363], ["Ti", "4i", 0.3017, 0, 0.6085], ["Ti", "4i", 0.3454, 0, 0.3818], ["Ti", "4i", 0.3854, 0, 0.1441], ["O", "4i", 0.144, 0, 0.8439], ["O", "4i", 0.1873, 0, 0.6333], ["O", "4i", 0.229, 0, 0.421], ["O", "4i", 0.2708, 0, 0.2058], ["O", "4i", 0.3189, 0, 0.9815], ["O", "4i", 0.3437, 0, 0.7662], ["O", "4i", 0.3881, 0, 0.5505], ["O", "4i", 0.4306, 0, 0.3348], ["O", "4i", 0.4813, 0, 0.136]], "relaxed_in": "r²SCAN", "starting_structure": "a calculated one from the Materials Cloud three-dimensional crystals database, as copied in the data set Massive Atomic Diversity"}, "ground_state": {"method": "r²SCAN", "program": "dft", "energy_above_hull_meV_per_atom": 20, "magnetic_order": "none"}, "notes_on_the_results": {"notes": ["The bands have a gap of 1.94 eV, against a gap of 1.96 eV without spin–orbit coupling.", "Within 0.3 eV of their bottom, the conduction bands have minima at the zone-boundary point k = (1, 0, 0) (one valley), at the zone-boundary point k = (1, 0, 0) (one valley, 0.23 eV higher), at a point near k = (0.15, 0.33, −0.25) (2 valleys, 0.23 eV higher), at the zone-boundary point k = (1, 0, 0) (one valley, 0.27 eV higher) and further off at other points. Here k is in the reciprocal axes of the conventional cell. Valleys with a barrier of under 15 meV between them count as one. Where two bands cross, the interpolation can make the crossing look like a valley.", "The sums count the calculated bands' states within 1.2 eV of the band edges, with BoltzTraP2's limit on the Fermi function's argument (fd._FD_XMAX) set to 60. For the second set, our script finds the mean squared velocity at each energy in bins of 0.005 meV, on up to eight randomly shifted k-meshes.", "BoltzTraP2 interpolated the bands from 210 k-points that symmetry leaves distinct, and misses further points near the edges by about 1 meV. The crystal's lattice planes lie up to 11.4 Å apart, so each k-point near a band edge was put on a line of 12 across the zone, at right angles to those planes. As a check, the sums were repeated with lines of half as many, and with a Fourier series that is smoother from one line to the next, each time with other random shifts. That changes the given tables of Seebeck coefficients and conductivities by 5% or less, with a coefficient's size taken as at least 86 μV/K and at most 500.", "The undoped values hang on the gap, and the coefficient above all on the assumption that electrons and holes have the same relaxation time. At 900 K the two sets disagree even in its sign, so the bands alone don't settle it. At 900 K they hold only for a perfect crystal, since a real one's defects can outnumber so few carriers. At 300 and 600 K so few carriers cross the gap that they aren't given.", "The values without an axis are for grains of all orientations side by side. In so low a symmetry the axes are the conductivity's principal ones, which are found anew at each doping and temperature. It can conduct under 5% as well along the second and along the third as it does at best, so the coefficient there is of little use."]}, "run_times": {"this_property": ["r²SCAN+SOC single point with band energies, 2 runs (30 atoms, 36 k-points): 46 s (bands at 36 k-points) and 65 s (bands at 71 k-points) on 16 vCPUs (AMD EPYC).", "r²SCAN+SOC single point with band energies (30 atoms, 36 k-points, bands at 137 k-points): 8.8 min on 16 vCPUs (Intel Xeon).", "BoltzTraP2, band interpolation and Boltzmann transport, 3 runs (30 atoms, 22 bands): from 15 s (108 irreducible k-points) to 22 s (210 irreducible k-points) on 4 vCPUs (AMD EPYC), summing to 56 s.", "BoltzTraP2, band interpolation and search for valleys (30 atoms, 22 bands, 79 irreducible k-points): 2 s on 4 vCPUs (AMD EPYC).", "Together these used 2.9 vCPU-hours."]}}